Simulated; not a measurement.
{"formula": "HfV(PO4)3", "space_group": "R3c", "property": "electric field gradients and quadrupole couplings", "method": {"name": "r²SCAN", "program": "dft", "known_error": "In our tests on 74 crystals, 83 quadrupole couplings of various elements lay typically 10% from the measured ones, and within 25% four times in five, though small ones can be far off."}, "notes": ["The gradients are for atoms at rest. Vzz is the tensor's principal value of largest size. A coupling is the size of eQVzz/h, for the isotope's tabulated quadrupole moment Q (Stone, IAEA, INDC(NDS)-0833, 2021). A site's number counts its element's sites in the structure's order.", "Spin–orbit coupling is left out, which can move the gradients at and beside Hf. In our tests it moved some heavy elements' by next to nothing, and Bi's in Bi₂Se₃ by over half.", "The remaining notes are on the crystal's structure and ground state.", "The gap in r²SCAN is typically 20 to 30% too narrow, by our tests."], "caution": "Some of these results are doubtful; see the notes after them.", "structure": {"cell": {"a": 8.623, "c": 21.953}, "sites": [["Hf", "6a", 0, 0, -0.0052], ["V", "6a", 0, 0, 0.2172], ["P", "18b", 0.0673, 0.3771, 0.2754], ["O", "18b", 0.0125, 0.1917, 0.5521], ["O", "18b", 0.0599, 0.1943, 0.2644], ["O", "18b", 0.1279, 0.4564, 0.6178], ["O", "18b", 0.1873, 0.4643, 0.3313]], "relaxed_in": "r²SCAN", "starting_structure": "a guess, made by putting other elements into a known structure and scaling its cell"}, "values": {"sites": {"Hf": {"Vzz_1e21_V_per_m2": 14.3, "asymmetry": 0.0, "isotope": "177Hf", "quadrupole_coupling_size_MHz": 1161, "highest_NQR_line_MHz": 249}, "V": {"Vzz_1e21_V_per_m2": 0.157, "asymmetry": 0.0, "Vzz_axis": "along c", "isotope": "51V", "quadrupole_coupling_size_MHz": 0.197, "highest_NQR_line_MHz": 0.042}, "P": {"Vzz_1e21_V_per_m2": 2.36, "asymmetry": 0.85}, "O1": {"Vzz_1e21_V_per_m2": 9.0, "asymmetry": 0.11, "isotope": "17O", "quadrupole_coupling_size_MHz": 5.57, "highest_NQR_line_MHz": 1.67}, "O2": {"Vzz_1e21_V_per_m2": 9.74, "asymmetry": 0.12, "isotope": "17O", "quadrupole_coupling_size_MHz": 6.03, "highest_NQR_line_MHz": 1.8}, "O3": {"Vzz_1e21_V_per_m2": 9.27, "asymmetry": 0.12, "isotope": "17O", "quadrupole_coupling_size_MHz": 5.74, "highest_NQR_line_MHz": 1.72}, "O4": {"Vzz_1e21_V_per_m2": 10.7, "asymmetry": 0.17, "isotope": "17O", "quadrupole_coupling_size_MHz": 6.61, "highest_NQR_line_MHz": 1.97}}}, "ground_state": {"method": "r²SCAN", "program": "dft", "energy_above_hull_meV_per_atom": 51, "magnetic_order": "none"}, "notes_on_the_results": {"notes": ["By Löwdin's projections, V's d orbitals hold 3.06 electrons, and dxy + dx²−y² − (dxz + dyz)/2 − dz² is +0.02, with z along the axis of Vzz. These counts move charge from anions to cations, so they compare only between sites with like neighbours, and to about 0.03 electron. A positive imbalance makes Vzz more positive, but uneven p orbitals, which aren't counted, often outweigh it.", "Where the asymmetry is near 1, Vzz's sign and axis say little."]}, "run_times": {"this_property": ["r²SCAN single point with electric field gradients (34 atoms, 108 k-points): 17 s on 16 vCPUs (AMD EPYC).", "r²SCAN single point (34 atoms, 108 k-points): 24 s on 16 vCPUs (AMD EPYC).", "Together these used 11 vCPU-minutes."]}}